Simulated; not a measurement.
{"formula": "Bi2Mg4O9", "space_group": "P-3c1", "property": "point defect", "of": {"defect": "interstitial O"}, "method": {"name": "r²SCAN supercell at one k-point, searched from several starting structures in PBEsol, relaxed in VASP, given its energies by single points in our DFT code, corrected for its size, and set against HSE06's band edges", "program": "VASP 6.6.1 for the supercells' structures, with our DFT code for their energies, our DFT code for the band edges and the permittivity, and pydefect 0.10.1 for the correction", "known_error": "This sort of defect wasn't checked systematically, but donors' levels deeper than 0.1 eV were 0.4 eV from measured ones on average, and anion vacancies' 0.6 eV; formation energies were 0.5 eV off for Schottky and Frenkel pairs, nearly all in halides, and a like calculation of neutral oxygen vacancies was 0.8 eV off. All those tests but the oxygen vacancies' had VASP's energies for the supercells, and not our DFT code's. The cells weren't relaxed again in our DFT code, which would usually change the energies only slightly. A capture's relaxation and emission peak are more sensitive to that."}, "notes": ["Charges from +2 to −2 were calculated, in a supercell of 120 atoms whose images lie 10.6 Å apart. There, at one mean-value k-point, away from Γ, VASP relaxed 18 defect structures with PBEsol, and then, with r²SCAN, the best at each charge that the defect held. A relaxation stops, often at its first step in the second functional, once it is predicted to gain under 4 meV more in the first or 8 meV in the second, and that gain is counted. One that runs out of steps may have up to 50 meV left. The size correction (after Kumagai and Oba) uses a static permittivity of 9.8 to 13.7 by axis.", "The remaining notes are on the crystal's structure and ground state.", "The gap in r²SCAN is typically 20 to 30% too narrow, by our tests."], "caution": "Some of these results are doubtful; see the notes after them.", "structure": {"cell": {"a": 5.287, "c": 14.23}, "sites": [["Bi", "4c", 0, 0, 0.1406], ["Mg", "4d", "1/3", "2/3", 0.0166], ["Mg", "4d", "1/3", "2/3", 0.3124], ["O", "6f", 0.2966, 0, 0.25], ["O", "12g", 0.0298, 0.3704, 0.9163]], "relaxed_in": "r²SCAN", "starting_structure": "a calculated one from the Alexandria database"}, "values": {"host_band_gap_eV": 2.85, "stable_charges": [2, 1, 0], "transition_levels": [{"charges": "+2/+1", "above_valence_band_eV": 0.69, "below_conduction_band_eV": 2.16}, {"charges": "+1/0", "above_valence_band_eV": 1.31, "below_conduction_band_eV": 1.54}], "formation_energy_with_fermi_level_at_valence_band_top_eV": {"+2": 0.0, "+1": 0.68, "0": 2.0, "-1": 5.47, "-2": 8.49}, "formation_energy_with_fermi_level_in_mid_gap_eV": 2.0, "growth_for_these_energies": {"chemical_potentials_from_elements_at_0_K_eV": {"O": -0.12}, "in_equilibrium_with": ["solid MgO from the Materials Project", "solid Bi₄O₇ from the Materials Project"]}, "unpaired_electrons": {"+2": 2, "+1": 1, "0": 0}, "capture_of_a_carrier": {"charge_before": 1, "captures": "electron", "zero_phonon_line_eV": 1.53, "relaxation_energy_eV": 1.06, "mean_phonon_energy_meV": null, "huang_rhys_factor": null, "classical_barrier_to_nonradiative_capture_eV": null, "emission_peak_if_radiative_eV": null, "emission_width_at_300_K_eV": null}}, "ground_state": {"method": "r²SCAN", "program": "our DFT code", "energy_above_hull_meV_per_atom": 0, "magnetic_order": "none"}, "notes_on_the_results": {"notes": ["Aligned by the mean electrostatic potential, HSE06's valence-band top lies 0.82 eV below r²SCAN's, and its conduction-band bottom 0.22 eV above r²SCAN's, whose gap is 1.81 eV with the supercell's settings. These values leave out spin–orbit coupling, which widens the ground state's gap by 0.04 eV. Unless it is said below, a deep level stays put while those edges move, so its depth changes by that edge's shift.", "The formation energies and levels are from single points in our DFT code with r²SCAN, at the same k-point, on the structures that VASP relaxed: the perfect cell's and the defect's at charges of +2, +1, 0, −1 and −2. The elements' energies are our DFT code's too, as the chemical potentials are. The structures, the spins, the orbitals that decide which states count and the relaxation that follows a capture are VASP's. So are r²SCAN's own gap and band edges above.", "At a charge of 0, it has 1 O at 1.48 Å, and one O atom has moved 0.8 Å away from it. At a charge of +1, with one unpaired electron and 76% of the atoms' spin on two O, it has 1 O at 1.36 Å. At a charge of +2, with two unpaired electrons and 41% of the atoms' spin on one O, it has 1 O at 1.33 Å.", "At a charge of −2 it or the atoms near it can rearrange, but the best such structure that was found misses being stable by 0.79 eV where it comes nearest: it has 2 Bi at 2.12 Å, 2 Mg at 2.12 to 2.16 Å and 3 O at 2.30 to 2.47 Å, and one O atom has moved 1.0 Å away from it.", "By these energies the crystal can't form from O₂ at 1000 K and 1 bar (−1.10 eV for O), so the growth that needs the least of that gas is taken, whether or not it is the best. From its element at 0 K, whatever else that would form, it costs 0.12 eV less.", "At a charge of +1 the defect can capture an electron from the conduction-band bottom, which frees 1.53 eV. The atoms then rearrange, by 22.2 amu^½ Å in mass-weighted distance, and give 1.06 eV to phonons, so the emission peaks at 0.47 eV. Of that relaxation, 0.22 eV is the correction for the cell's size, mostly for the ions' polarisation beyond it. The motion and its forces are only those within the cell. An atom moves by 1.5 Å or more, so that distance is too long if a like site lies nearer. By the forces that set off that motion, the phonons' mean energy is 64 meV, and so the Huang–Rhys factor is 17. That makes the band 0.62 eV wide at half its height in the cold, and 0.67 eV at 300 K. The two states' parabolas cross 0.05 eV up, which is the classical barrier to capture without light. Any error in HSE06's gap passes into these energies. One pair of parabolas doesn't describe so long a move, so the phonons' energy, the Huang–Rhys factor and the barrier can't be trusted. By these energies so much of what the capture frees goes to phonons that it would hardly give light, so its peak and width are only for information. In our tests in GaN, this method's emission peaks were 0.15 to 0.9 eV too low.", "The level (+2/+1) lies inside r²SCAN's own valence band, and would leave the gap if it moved with that edge to HSE06's. Each charge's spin was chosen at a k-point that splits degenerate levels, and in PBEsol unless another came close there, so a higher one may be the true one. Only its likeliest places were calculated, so a lower one may have been missed. Only the nearest neighbours are listed, so longer bonds may be left out. In such a compound of Bi, HSE06's gap may be too wide as well as too narrow, and the levels' depths err with it. The edges' error also passes into the formation energies of charged states, and of those with a shallow or localised carrier."]}, "run_times": {"this_property": ["Our DFT code, HSE06 single point with band energies (30 atoms, 36 k-points, bands at 1 k-point): 78 s on 16 vCPUs (AMD EPYC).", "Our DFT code, r²SCAN single point with band energies (30 atoms, 72 k-points, bands at 4 k-points): 20 s on 4 vCPUs (AMD EPYC).", "Our DFT code, r²SCAN DFPT Γ-point phonons, permittivity and Born charges with their ground state (30 atoms, 50 k-points, further k-points of its own for the field's response): 2.0 min on 16 vCPUs (AMD EPYC).", "pydefect, finite-size charge corrections, 18 runs: 2 to 4 s each on 4 vCPUs, summing to 51 s.", "Our DFT code, r²SCAN single point, 6 runs (1 k-point): from 57 s (120 atoms) to 8.1 min (121 atoms, charged cell) on 4 vCPUs (Intel Xeon), summing to 23 min.", "Its runs, timed or not, include those on the perfect crystal, and any on an element, but not those behind its hull of competing phases."]}}